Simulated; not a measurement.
{"formula": "ZnGeAs2", "space_group": "P-4m2", "property": "Seebeck coefficient against doping and temperature", "of": {"carriers": "electrons"}, "method": {"name": "Boltzmann equation at a constant relaxation time, on HSE06's bands with spin–orbit coupling", "program": "The DFT code and BoltzTraP2 26.3.1", "known_error": "In our tests on five undoped semimetals at 300 K, it had the wrong sign in two, and missed the measured coefficients by 8 to 79 μV/K, while it gave another, Fe₂VAl, a false gap of about 1 eV. In later tests with the DFT code on ScAs and WSi₂, whose bands overlap by over 1 eV, it had the right signs, and missed their small coefficients by up to 7 μV/K. Our only test on a doped crystal whose bands overlap by over 0.1 eV in r²SCAN was Cu₃SbSe₄, which is really a semiconductor, and there it missed measured coefficients by up to 370 μV/K. Our tests had bands that were fitted to HSE06's levels at fewer k-points."}, "notes": ["The undoped values hang on the gap, and the coefficient above all on the assumption that electrons and holes have the same relaxation time.", "Each mass is that of one parabolic band with as many electrons and the same conductivity or Seebeck coefficient. Those are of the electrons alone, and count the undoped crystal's own among them.", "The values without an axis are for grains of all orientations side by side.", "While one sign of carrier conducts, the coefficient depends on how the relaxation time changes with energy, and not on its length. The second set of values has scattering in proportion to the density of states, which in doped crystals missed measurements by more, nearly always falling short, and sometimes had the wrong sign.", "Doping only moves the Fermi level in the static crystal's bands, which is crude at 10²¹ per cm³. Phonon drag and polarons are left out, and whether the crystal can be so doped or so heated isn't calculated."], "caution": "Some of these results are doubtful; see the notes after them.", "values": {"net_doping_per_cm3": [1e+18, 1e+19, 1e+20, 1e+21], "seebeck_coefficient_microvolt_per_K": {"300 K": [-238, -135, -40, null], "600 K": [-111, -174, -80, null], "900 K": [-80, -125, -115, null]}, "seebeck_coefficient_with_scattering_by_density_of_states_microvolt_per_K": {"300 K": [-189, -92, -14, null], "600 K": [-146, -135, -32, null], "900 K": [-131, -128, -52, null]}, "seebeck_coefficient_by_axis_microvolt_per_K": {"a": {"300 K": [-235, -136, -41, null], "600 K": [-111, -175, -81, null], "900 K": [-83, -127, -117, null]}, "c": {"300 K": [-247, -133, -38, null], "600 K": [-113, -172, -76, null], "900 K": [-73, -118, -109, null]}}, "conductivity_over_relaxation_time_1e18_per_ohm_m_s": {"300 K": [0.25, 2.0, 16, null], "600 K": [1.2, 2.2, 16, null], "900 K": [3.3, 3.8, 15, null]}, "conductivity_over_relaxation_time_by_axis_1e18_per_ohm_m_s": {"a": {"300 K": [0.27, 2.1, 18, null], "600 K": [1.3, 2.4, 18, null], "900 K": [3.5, 4.2, 17, null]}, "c": {"300 K": [0.22, 1.7, 13, null], "600 K": [1.0, 1.9, 13, null], "900 K": [2.7, 3.2, 12, null]}}, "undoped_seebeck_coefficient_microvolt_per_K": {"300 K": -111, "600 K": -91, "900 K": -74}, "undoped_seebeck_coefficient_with_scattering_by_density_of_states_microvolt_per_K": {"300 K": -99, "600 K": -143, "900 K": -131}, "undoped_seebeck_coefficient_by_axis_microvolt_per_K": {"a": {"300 K": -99, "600 K": -91, "900 K": -77}, "c": {"300 K": -146, "600 K": -93, "900 K": -66}}, "undoped_conductivity_over_relaxation_time_1e18_per_ohm_m_s": {"300 K": 0.14, "600 K": 1.2, "900 K": 3.2}, "undoped_conductivity_over_relaxation_time_by_axis_1e18_per_ohm_m_s": {"a": {"300 K": 0.16, "600 K": 1.3, "900 K": 3.5}, "c": {"300 K": 0.12, "600 K": 0.99, "900 K": 2.7}}, "undoped_carriers_of_each_sign_per_cm3": {"300 K": 4.8e+17, "600 K": 4.5e+18, "900 K": 1.3e+19}, "fermi_level_above_the_conduction_band_bottom_eV": {"300 K": [-0.02, 0.06, 0.28, null], "600 K": [-0.02, 0.04, 0.27, null], "900 K": [0.0, 0.03, 0.25, null]}, "conductivity_mass_in_electron_masses": {"300 K": [0.14, 0.14, 0.17, null], "600 K": [0.15, 0.15, 0.18, null], "900 K": [0.16, 0.16, 0.18, null]}, "seebeck_mass_in_electron_masses": {"300 K": [0.24, 0.25, 0.29, null], "600 K": [0.26, 0.26, 0.3, null], "900 K": [0.28, 0.28, 0.31, null]}, "highest_power_factor_over_relaxation_time_1e10_W_per_m_K2_s": {"300 K": 3.6, "600 K": 11, "900 K": 23}, "doping_at_that_power_factor_per_cm3": {"300 K": 1e+19, "600 K": 5e+19, "900 K": 4e+20}, "seebeck_coefficient_at_that_power_factor_microvolt_per_K": {"300 K": -119, "600 K": -112, "900 K": -72}, "with_a_coefficient_of_at_least_100_microvolt_per_K": {"highest_power_factor_over_relaxation_time_1e10_W_per_m_K2_s": {"900 K": 21}, "doping_at_that_power_factor_per_cm3": {"900 K": 1e+20}, "seebeck_coefficient_at_that_power_factor_microvolt_per_K": {"900 K": -101}}, "gap_of_these_bands_eV": 0.09}, "structure": {"cell": {"a": 3.98, "c": 5.685}, "sites": [["Zn", "1a", 0, 0, 0], ["Ge", "1c", 0.5, 0.5, 0.5], ["As", "2g", 0, 0.5, 0.2435]], "relaxed_in": "r²SCAN", "starting_structure": "a calculated one from the Materials Project"}, "ground_state": {"method": "r²SCAN", "program": "dft", "energy_above_hull_meV_per_atom": 27, "magnetic_order": "none"}, "notes_on_the_results": {"notes": ["HSE06's levels were calculated at every k-point. A rough fit to them, from r²SCAN's bands, served only to choose the first of those k-points.", "The bands have a gap of 0.09 eV. A narrow gap or an overlap can change much with the method, and these results with it.", "Within 0.3 eV of their bottom, the conduction bands have minima at R (2 valleys) and at Γ (one valley, 0.05 eV higher). Valleys with a barrier of under 15 meV between them count as one. Where two bands cross, the interpolation can make the crossing look like a valley.", "The sums count the calculated bands' states within 1.2 eV of the band edges, with BoltzTraP2's limit on the Fermi function's argument (fd._FD_XMAX) set to 60. For the second set, our script finds the mean squared velocity at each energy in bins of 0.005 meV, on up to eight randomly shifted k-meshes.", "BoltzTraP2 interpolated the bands from 262 k-points that symmetry leaves distinct, and misses further points near the edges by about 2 meV. As a check, the sums were repeated with those further points in the interpolation, and on a coarser mesh of the interpolated bands, each time with other random shifts. That changes the given tables of Seebeck coefficients and conductivities by 5% or less, with a coefficient's size taken as at least 86 μV/K and at most 500.", "If the real crystal has a gap, even HSE06 may leave it too narrow or closed, since the structure was relaxed without one, which can move the bonds that set it.", "The undoped crystal's own electrons and holes change the coefficient by 10 μV/K or more up to 10¹⁸ per cm³ at 300 K, up to 10¹⁹ at 600 K and up to 10¹⁹ at 900 K, and the second set's often at heavier doping and lower temperature too. Those values hang on the gap, and on giving electrons and holes the same relaxation time.", "A null Seebeck coefficient at one doping is where the Fermi level would lie over 0.5 eV beyond the gap, which wasn't calculated.", "The highest power factor is sought among the dopings of 10¹⁷ to 10²¹ per cm³ that give the coefficient the carriers' own sign, and leave the Fermi level within 0.5 eV of the gap. At 900 K it is still rising at one of those limits. At 900 K its coefficient is under 100 μV/K in size, so the carriers' own conduction of heat would leave a poor thermoelectric.", "The remaining notes are on the crystal's structure and ground state.", "The crystal lies 27 meV per atom above another structure of this formula, a measured one (COD 2310650) in space group I-42d.", "The ground state's bands, in r²SCAN, touch or overlap only slightly, and that functional can close a real gap."]}, "run_times": {"this_property": ["r²SCAN+SOC single point with band energies, 5 runs (4 atoms, 576 k-points): from 10 s (bands at 54 k-points) to 17 s (bands at 212 k-points) on 16 vCPUs (AMD EPYC), summing to 67 s.", "r²SCAN+SOC single point with band energies, 3 runs (4 atoms, 576 k-points): from 19 s (bands at 4 k-points) to 21 s (bands at 16 k-points) on 4 vCPUs (AMD EPYC), summing to 59 s.", "Gaussian-process model of a hybrid's correction to the bands, 5 runs: 2 s each on 4 vCPUs (Intel Xeon), summing to 10 s.", "HSE06+SOC single point with band energies, 4 runs (4 atoms, 72 k-points, light settings): from 46 s (bands at 28 k-points) to 61 s (bands at 20 k-points) on 16 vCPUs (AMD EPYC), summing to 3.4 min.", "HSE06+SOC single point with band energies, 2 runs (4 atoms, 72 k-points, light settings): 7.3 min (bands at 187 k-points) and 13 min (bands at 186 k-points) on 16 vCPUs (Intel Xeon).", "BoltzTraP2, band interpolation and Boltzmann transport, 3 runs (4 atoms, 8 bands): from 30 s to 49 s (both of those: 262 irreducible k-points) on 4 vCPUs (AMD EPYC), summing to 1.9 min.", "BoltzTraP2, band interpolation and search for valleys (4 atoms, 8 bands, 262 irreducible k-points): 25 s on 4 vCPUs (AMD EPYC).", "Together these used 6.8 vCPU-hours."]}}